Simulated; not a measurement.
{"molecule": "TaHF2", "what": "How difluorohydridotantalum ionises, takes up an electron and breaks into ions, in the gas", "formula": "HF2Ta", "about": "Each species is calculated as one molecule in vacuum, in its lowest form found. Molecules are chosen to fill series, and some have never been made.", "series": ["The ions of MHF2, in the gas", "The ions of TaF2X, in the gas", "The ions of TaHₙF2, in the gas", "The ions of TaH₃₋ₙFₙ, in the gas", "The ions of TaHFₙ, in the gas", "Ions by the loss of H from MHF2, in the gas", "Ions by the loss of X from TaF2X, in the gas", "Ions by the loss of H from TaH₃₋ₙFₙ, in the gas", "Ions by the loss of H from TaHFₙ, in the gas", "Ions by the loss of F from MHF2, in the gas", "Ions by the loss of F from TaF2X, in the gas", "Ions by the loss of F from TaHₙF2, in the gas", "Ions by the loss of F from TaH₃₋ₙFₙ, in the gas", "Ions by the loss of F from TaHFₙ, in the gas"], "method": {"program": "PySCF 2.15.1, with density fitting. Our own code converges most of its orbitals, by direct minimisation, moves the atoms, and does some of its sums in a faster order.", "structures": "Relaxed in ωB97X-D3(BJ) and def2-TZVP (def2-SVP on C and H past 12 atoms), with core potentials beyond Kr, and with diffuse s and p functions for an anion. Differences of its forces gave the harmonic vibrations. Hirshfeld's charges and spins rest on spherical, spin-restricted Hartree–Fock atoms in their ground configurations, with fractional fillings.", "search": "A neutral's shapes, conformers and spins were searched with the learned potential OrbMol-v2, and then with DFT. Each ion was relaxed in its likely spins, first in def2-SVP, from the neutral's structure, from forms that the potential proposed and, with up to 8 atoms, from stretched and bent ones. It's the lowest form that any start reached, even if its bonds changed. Other isomers weren't searched for, and may lie lower.", "energies": "Differences of single points on those structures, with all electrons and scalar relativity (X2C), in x2c-TZVPPall with diffuse s, p and d functions (on H, x2c-TZVPall with a diffuse s). Each electronic state is the lowest found in ωB97X-D3(BJ), and the other methods start from it. Open shells are unrestricted, and so is a singlet where that was found to lower it. The main method is ωB97M-V, whose VV10 term is added after convergence, and B2GP-PLYP is a double hybrid. Each species has the spin that is lowest in ωB97M-V, unless all three other functionals put another lower. PBE0, and r²SCAN more so, tend to spread a hole or an extra electron too widely, which makes such ions too stable. An anion counts only if it holds its electron, in ωB97M-V and at its own structure, since the energy of one that doesn't depends on the basis.", "CCSD(T)": "On BHandHLYP's determinant of the same state, in x2c-QZVPPall with diffuse s to f functions (on H, x2c-TZVPPall with diffuse s and p). The empty orbitals are cut to the natural ones with fillings over about 10⁻⁴, and MP2 adds the rest. The valence is correlated, with the outer core of groups 1 to 12 and the filled d shell of groups 13 and 14. It isn't extrapolated to a complete basis.", "shared_terms": "Every method's value includes the same spin–orbit shift, from two-component X2C with Boettger's screening, in a split-valence basis, with 30% exact and 70% non-collinear Slater exchange, whose spin part is scaled where a transition metal's spin would otherwise change. In tests that scaling itself lowered a state by up to 0.14 eV (2% of an ionisation energy), and which states had it isn't recorded. The shift can also miss much of a degenerate level's lowering, which matters most in small radicals of heavy metals. Adiabatic values and thresholds are for 0 K, with the same unscaled zero-point energies. Vertical ones have none. An affinity is positive where the anion lies below the neutral.", "neutrals_whose_search_was_refined_in_PBE0-D3(BJ)_in_dft": ["TaF2"]}, "checks_against_measurements": ["On 24 measured vertical ionisation energies of transition metals' compounds (d⁰ and d¹⁰ halides and oxides, metallocenes and two carbonyls), ωB97M-V is off by a mean of 0.22 eV (2.3%), which passes the limit of 5% that was set beforehand, as do its trends. It had no case like this one, so this counts as unchecked.", "On 23 measured adiabatic ionisation energies of transition metals' compounds (small oxides, carbonyls, Cp compounds and three monofluorides), ωB97M-V is off by a mean of 0.22 eV (2.9%), which passes the limit of 5% that was set beforehand, as do its trends. It had no case like this one, so this counts as unchecked.", "On 36 measured adiabatic electron affinities of transition metals' compounds (mostly oxides and carbonyls, with only two halides), ωB97M-V is off by a mean of 0.20 eV (9.8%), which passes the limit of 12% that was set beforehand, as do its trends. It had no case like this one, so this counts as unchecked.", "On 14 measured vertical detachment energies (two thirds of them of metal halides' closed-shell anions), ωB97M-V is off by a mean of 0.13 eV (2.7%), but that is too few to judge. It gave no value for 1 more. Its mean signed error is -2.0%, and its largest is 0.22 eV. Its differences between related molecules are 17% off, and 5 of the 5 that are clearly not zero have the right sign. The other methods' mean errors are PBE0-D3(BJ) 11.1% on 14, r²SCAN-D4 15.0% on 14, B2GP-PLYP-D3(BJ) 5.4% on 14, CCSD(T) 1.2% on 14.", "On 16 measured thresholds of dissociative ionisation (of halomethanes, three hydrides and three carbonyls), ωB97M-V is off by a mean of 0.25 eV (2.1%), which passes the limit of 3% that was set beforehand, as do its trends. It had no case like this one, so this counts as unchecked.", "Vertical affinities and the other thresholds have no check of their own."], "check_of_the_search": "120 of these molecules, of up to 25 atoms, were drawn at random and calculated again from other starts, with twice the search. Of 63 main-group ones, 59 kept their ionisation energies and adiabatic affinity within 0.05 eV (about 0.5% of an ionisation energy), and in 1 a value changed by over 0.2 eV or only one search found the ion. Of 57 with a transition metal, 54 kept their ionisation energies and adiabatic affinity within 0.05 eV (about 0.5% of an ionisation energy), and in none a value changed by over 0.2 eV or only one search found the ion.", "check_in_a_second_code": "Psi4 1.11 repeated ωB97M-V's single points for 56 small molecules drawn at random, from its own first guess and with no search for the electronic state. Of 99 adiabatic ionisation energies and affinities, 88 agree within 0.02 eV (about 0.2% of an ionisation energy, or 1% of an affinity), and 9 differ by over 0.1 eV. In 8 of those Psi4's total energies are the higher, as they would be if it stopped in a higher state. The median difference is 0.3 meV. ", "doubts": ["Some of these results are doubtful; see the notes after them."], "ionisation": {"vertical_ionisation_energy": {"eV": {"ωB97M-V": 8.44, "PBE0-D3(BJ)": 8.52, "r²SCAN-D4": 8.46, "B2GP-PLYP-D3(BJ)": 8.39, "CCSD(T)": 8.41}, "agreement": "They agree on its sign, and span 0.13 eV (2% of ωB97M-V's).", "of_which_eV": {"spin–orbit": -0.03}}, "adiabatic_ionisation_energy": {"eV": {"ωB97M-V": 8.12, "PBE0-D3(BJ)": 8.16, "r²SCAN-D4": 8.1, "B2GP-PLYP-D3(BJ)": 8.1, "CCSD(T)": 8.16}, "agreement": "They agree on its sign, and span 0.06 eV (1% of ωB97M-V's).", "of_which_eV": {"zero-point": 0.03, "spin–orbit": -0.05}}, "the_ion's_relaxation_from_the_neutral's_structure_in_ωB97M-V_eV": -0.34, "the_orbital_that_is_emptied_in_ωB97M-V": {"percent_on": {"Ta 5d": 94}, "rms_radius_Å": 1.3, "without_that_electron_it_is_a": "doublet"}}, "attachment": {"vertical_electron_affinity": {"eV": {"ωB97M-V": 0.81, "PBE0-D3(BJ)": 0.73, "r²SCAN-D4": 0.73, "B2GP-PLYP-D3(BJ)": 0.82, "CCSD(T)": 0.92}, "agreement": "They agree on its sign, and span 0.19 eV (23% of ωB97M-V's).", "of_which_eV": {"spin–orbit": 0.0}}, "adiabatic_electron_affinity": {"eV": {"ωB97M-V": 0.84, "PBE0-D3(BJ)": 0.74, "r²SCAN-D4": 0.75, "B2GP-PLYP-D3(BJ)": 0.85, "CCSD(T)": 0.96}, "agreement": "They agree on its sign, and span 0.22 eV (26% of ωB97M-V's).", "of_which_eV": {"zero-point": 0.03, "spin–orbit": 0.0}}, "anion's_vertical_detachment_energy": {"eV": {"ωB97M-V": 0.9, "PBE0-D3(BJ)": 0.81, "r²SCAN-D4": 0.81, "B2GP-PLYP-D3(BJ)": 0.9, "CCSD(T)": 1.0}, "agreement": "They agree on its sign, and span 0.19 eV (21% of ωB97M-V's).", "of_which_eV": {"spin–orbit": 0.01}}, "the_ion's_relaxation_from_the_neutral's_structure_in_ωB97M-V_eV": 0.0, "the_extra_electron's_orbital_in_the_relaxed_anion_in_ωB97M-V": {"percent_on": {"Ta 5d": 48, "Ta 6s": 44, "beyond the free atoms' filled and partly filled shells": 6}, "rms_radius_Å": 2.1, "without_that_electron_it_is_a": "triplet"}}, "breaking": {"a_threshold_is": "The least energy that an electron has to bring, for two parts at rest in their lowest forms. An ion can appear later than that, since no barrier or rate of breaking is calculated, and attachment happens only at the molecule's resonances, which aren't calculated either. A negative threshold means that the step gives out energy. To break a bond into neutrals or an ion pair, an electron usually has to excite the molecule first, which can take several eV more than the energy given. Only the breaks that are listed were calculated, and another, such as one within a ligand or the loss of H2 or HX, may need less.", "breaks": [{"parts": [{"species": "TaF2", "name": "tantalum difluoride", "spins": {"TaF2": "quartet", "TaF2⁺": "triplet", "TaF2⁻": "triplet"}, "in_ωB97M-V_eV": {"adiabatic ionisation energy": 7.99, "adiabatic electron affinity": 1.52}}, {"species": "H", "name": "hydrogen atom", "spins": {"H": "doublet", "H⁺": "singlet", "H⁻": "singlet"}, "in_ωB97M-V_eV": {"adiabatic ionisation energy": 13.45, "adiabatic electron affinity": 0.76}}], "thresholds": [{"bond dissociation energy at 0 K": "TaHF2 → TaF2 + H", "eV": {"ωB97M-V": 3.24, "PBE0-D3(BJ)": 3.06, "r²SCAN-D4": 3.13, "B2GP-PLYP-D3(BJ)": 3.1, "CCSD(T)": 3.13}, "agreement": "They agree on its sign, and span 0.18 eV (6% of ωB97M-V's).", "of_which_eV": {"zero-point": -0.17, "spin–orbit": 0.02}}, {"dissociative ionisation": "e⁻ + TaHF2 → TaF2⁺ + H + 2 e⁻", "eV": {"ωB97M-V": 11.23, "PBE0-D3(BJ)": 11.16, "r²SCAN-D4": 11.16, "B2GP-PLYP-D3(BJ)": 11.14, "CCSD(T)": 11.24}, "agreement": "They agree on its sign, and span 0.10 eV (1% of ωB97M-V's).", "of_which_eV": {"zero-point": -0.15, "spin–orbit": -0.11}, "dissociation_energy_of_TaHF2⁺_into_these_in_ωB97M-V_eV": 3.12}, {"dissociative ionisation": "e⁻ + TaHF2 → TaF2 + H⁺ + 2 e⁻", "eV": {"ωB97M-V": 16.69, "PBE0-D3(BJ)": 16.7, "r²SCAN-D4": 16.74, "B2GP-PLYP-D3(BJ)": 16.68, "CCSD(T)": 16.73}, "agreement": "They agree on its sign, and span 0.06 eV (0% of ωB97M-V's).", "of_which_eV": {"zero-point": -0.17, "spin–orbit": 0.02}, "dissociation_energy_of_TaHF2⁺_into_these_in_ωB97M-V_eV": 8.58}, {"dissociative attachment": "e⁻ + TaHF2 → TaF2⁻ + H", "eV": {"ωB97M-V": 1.72, "PBE0-D3(BJ)": 1.85, "r²SCAN-D4": 2.06, "B2GP-PLYP-D3(BJ)": 1.72, "CCSD(T)": 1.67}, "agreement": "They agree on its sign, and span 0.39 eV (23% of ωB97M-V's).", "of_which_eV": {"zero-point": -0.17, "spin–orbit": 0.0}, "dissociation_energy_of_TaHF2⁻_into_these_in_ωB97M-V_eV": 2.57}, {"dissociative attachment": "e⁻ + TaHF2 → TaF2 + H⁻", "eV": {"ωB97M-V": 2.48, "PBE0-D3(BJ)": 2.48, "r²SCAN-D4": 2.45, "B2GP-PLYP-D3(BJ)": 2.6, "CCSD(T)": 2.41}, "agreement": "They agree on its sign, and span 0.19 eV (8% of ωB97M-V's).", "of_which_eV": {"zero-point": -0.17, "spin–orbit": 0.02}, "dissociation_energy_of_TaHF2⁻_into_these_in_ωB97M-V_eV": 3.32}, {"ion pair": "e⁻ + TaHF2 → TaF2⁺ + H⁻ + e⁻", "eV": {"ωB97M-V": 10.47, "PBE0-D3(BJ)": 10.58, "r²SCAN-D4": 10.48, "B2GP-PLYP-D3(BJ)": 10.63, "CCSD(T)": 10.52}, "agreement": "They agree on its sign, and span 0.16 eV (2% of ωB97M-V's).", "of_which_eV": {"zero-point": -0.15, "spin–orbit": -0.11}}]}, {"parts": [{"species": "TaHF", "name": "fluorohydridotantalum", "spins": {"TaHF": "quartet", "TaHF⁺": "triplet", "TaHF⁻": "triplet"}, "in_ωB97M-V_eV": {"adiabatic ionisation energy": 7.51, "adiabatic electron affinity": 1.17}}, {"species": "F", "name": "fluorine atom", "spins": {"F": "doublet", "F⁺": "triplet", "F⁻": "singlet"}, "in_ωB97M-V_eV": {"adiabatic ionisation energy": 17.43, "adiabatic electron affinity": 3.34}}], "thresholds": [{"bond dissociation energy at 0 K": "TaHF2 → TaHF + F", "eV": {"ωB97M-V": 6.94, "PBE0-D3(BJ)": 6.79, "r²SCAN-D4": 6.99, "B2GP-PLYP-D3(BJ)": 6.97, "CCSD(T)": 6.94}, "agreement": "They agree on its sign, and span 0.20 eV (3% of ωB97M-V's).", "of_which_eV": {"zero-point": -0.08, "spin–orbit": -0.01}}, {"dissociative ionisation": "e⁻ + TaHF2 → TaHF⁺ + F + 2 e⁻", "eV": {"ωB97M-V": 14.45, "PBE0-D3(BJ)": 14.39, "r²SCAN-D4": 14.55, "B2GP-PLYP-D3(BJ)": 14.47, "CCSD(T)": 14.5}, "agreement": "They agree on its sign, and span 0.16 eV (1% of ωB97M-V's).", "of_which_eV": {"zero-point": -0.05, "spin–orbit": -0.03}, "dissociation_energy_of_TaHF2⁺_into_these_in_ωB97M-V_eV": 6.33}, {"dissociative ionisation": "e⁻ + TaHF2 → TaHF + F⁺ + 2 e⁻", "eV": {"ωB97M-V": 24.37, "PBE0-D3(BJ)": 24.22, "r²SCAN-D4": 24.51, "B2GP-PLYP-D3(BJ)": 24.34, "CCSD(T)": 24.26}, "agreement": "They agree on its sign, and span 0.29 eV (1% of ωB97M-V's).", "of_which_eV": {"zero-point": -0.08, "spin–orbit": -0.01}, "dissociation_energy_of_TaHF2⁺_into_these_in_ωB97M-V_eV": 16.25}, {"dissociative attachment": "e⁻ + TaHF2 → TaHF⁻ + F", "eV": {"ωB97M-V": 5.76, "PBE0-D3(BJ)": 5.85, "r²SCAN-D4": 6.12, "B2GP-PLYP-D3(BJ)": 5.9, "CCSD(T)": 5.72}, "agreement": "They agree on its sign, and span 0.40 eV (7% of ωB97M-V's).", "of_which_eV": {"zero-point": -0.12, "spin–orbit": -0.17}, "dissociation_energy_of_TaHF2⁻_into_these_in_ωB97M-V_eV": 6.61}, {"dissociative attachment": "e⁻ + TaHF2 → TaHF + F⁻", "eV": {"ωB97M-V": 3.6, "PBE0-D3(BJ)": 3.57, "r²SCAN-D4": 3.7, "B2GP-PLYP-D3(BJ)": 3.62, "CCSD(T)": 3.59}, "agreement": "They agree on its sign, and span 0.13 eV (4% of ωB97M-V's).", "of_which_eV": {"zero-point": -0.08, "spin–orbit": -0.01}, "dissociation_energy_of_TaHF2⁻_into_these_in_ωB97M-V_eV": 4.44}, {"ion pair": "e⁻ + TaHF2 → TaHF⁺ + F⁻ + e⁻", "eV": {"ωB97M-V": 11.12, "PBE0-D3(BJ)": 11.17, "r²SCAN-D4": 11.26, "B2GP-PLYP-D3(BJ)": 11.11, "CCSD(T)": 11.15}, "agreement": "They agree on its sign, and span 0.15 eV (1% of ωB97M-V's).", "of_which_eV": {"zero-point": -0.05, "spin–orbit": -0.03}}]}], "notes": ["In ωB97M-V the lowest dissociative ionisation here is e⁻ + TaHF2 → TaF2⁺ + H + 2 e⁻, at 11.23 eV. It's the lowest in the other methods too.", "In ωB97M-V the lowest dissociative attachment here is e⁻ + TaHF2 → TaF2⁻ + H, at 1.72 eV. It's the lowest in the other methods too."]}, "structures": [{"species": "TaHF2", "spin": "triplet", "⟨S²⟩_in_ωB97M-V": 2.0, "spins_relaxed": ["singlet", "triplet"], "electronic_energies_of_other_low_spins_over_this_one_eV": {"singlet": {"ωB97M-V": 0.14, "PBE0-D3(BJ)": 0.21, "r²SCAN-D4": 0.09, "B2GP-PLYP-D3(BJ)": 0.17, "note": "This is a mixture of spins (⟨S²⟩ is 0.76 in ωB97M-V), so the pure singlet's gap may differ much."}}, "starts_relaxed": {"by the learned potential": 34, "by DFT": 10}, "in_ωB97X-D3(BJ)": {"parts": [{"part": "Ta", "count": 1, "Hirshfeld_charge_e": 0.61, "Hirshfeld_spin": 1.93}, {"part": "H", "count": 1, "distances_Å": {"Ta–H": 1.763}, "Hirshfeld_charge_e": -0.14, "Hirshfeld_spin": 0.04}, {"part": "F", "count": 2, "distances_Å": {"Ta–F": 1.873}, "Hirshfeld_charge_e": -0.23, "Hirshfeld_spin": 0.02}], "angles_degrees": {"F–Ta–F": [142], "F–Ta–H": [109]}, "zero_point_energy_eV": 0.258, "harmonic_wavenumbers_cm⁻¹": "142 199 559 679 680 1904", "atoms_Å": "Ta 0.000 0.000 0.000; H -1.144 -0.648 -1.174; F 1.679 -0.773 -0.301; F -0.890 1.219 1.111"}}, {"species": "TaHF2⁺", "spin": "doublet", "⟨S²⟩_in_ωB97M-V": 0.75, "spins_relaxed": ["doublet", "quartet"], "starts_relaxed": {"by the learned potential": 24, "by DFT": 9}, "in_ωB97X-D3(BJ)": {"parts": [{"part": "Ta", "count": 1, "Hirshfeld_charge_e": 1.25, "Hirshfeld_spin": 0.98}, {"part": "H", "count": 1, "distances_Å": {"Ta–H": 1.739}, "Hirshfeld_charge_e": -0.04, "Hirshfeld_spin": 0.0}, {"part": "F", "count": 2, "distances_Å": {"Ta–F": 1.803}, "Hirshfeld_charge_e": -0.1, "Hirshfeld_spin": 0.01}], "angles_degrees": {"F–Ta–F": [120], "F–Ta–H": [110, 111]}, "zero_point_energy_eV": 0.293, "harmonic_wavenumbers_cm⁻¹": "158 328 610 792 798 2038", "atoms_Å": "Ta 0.000 0.000 0.000; H -1.204 -0.942 -0.828; F 1.534 -0.932 0.160; F -0.714 0.805 1.446"}}, {"species": "TaHF2⁻", "spin": "doublet", "⟨S²⟩_in_ωB97M-V": 0.76, "spins_relaxed": ["doublet", "quartet"], "starts_relaxed": {"by the learned potential": 40, "by DFT": 16}, "in_ωB97X-D3(BJ)": {"parts": [{"part": "Ta", "count": 1, "Hirshfeld_charge_e": -0.18, "Hirshfeld_spin": 0.96}, {"part": "H", "count": 1, "distances_Å": {"Ta–H": 1.799}, "Hirshfeld_charge_e": -0.21, "Hirshfeld_spin": 0.03}, {"part": "F", "count": 2, "distances_Å": {"Ta–F": 1.907}, "Hirshfeld_charge_e": -0.3, "Hirshfeld_spin": 0.0}], "angles_degrees": {"F–Ta–F": [147], "F–Ta–H": [106, 107]}, "zero_point_energy_eV": 0.224, "harmonic_wavenumbers_cm⁻¹": "101 224 392 592 609 1693", "atoms_Å": "Ta 0.000 0.000 0.000; H -1.058 -0.586 -1.332; F 1.714 -0.788 -0.281; F -1.087 1.139 1.076"}}], "notes_on_the_results": {"doubts": ["The singlet of TaHF2 lies too close to its triplet to be sure of its spin.", "The methods disagree on the spin of TaF2: the doublet is lower in ωB97M-V, by up to 0.05 eV. The relaxed TaF2 is taken as the quartet in every method.", "The methods disagree on the spin of TaF2⁻: the singlet is lower in r²SCAN-D4, by up to 0.10 eV. The relaxed TaF2⁻ is taken as the triplet in every method.", "The doublet of TaHF lies too close to its quartet to be sure of its spin.", "In the reference determinant of B2GP-PLYP-D3(BJ), TaHF⁻ is a mixture of spins (⟨S²⟩ is 2.18, against 2.00 for a pure triplet), which makes B2GP-PLYP-D3(BJ) less sure."]}, "run_times": ["search over shapes, conformers and spins, with the learned potential OrbMol-v2, 2 runs (3 to 4 atoms): 13 to 14 s each on 4 vCPUs (AMD EPYC, Intel Xeon).", "ωB97X-D3(BJ) relaxations of a neutral species, with its vibrations, and its single points in four functionals and with spin–orbit coupling, and its ions at that structure, its Hartree–Fock orbitals and its dipole in small fields, in PySCF, 5 runs (1 to 4 atoms): 6 to 479 s each on 4 vCPUs (AMD EPYC).", "CCSD(T) in a quadruple-zeta basis, in PySCF, 15 runs (3 to 4 atoms): 82 to 352 s each on 8 vCPUs (AMD EPYC, Intel Xeon).", "search over the ions' shapes, conformers and spins, with the learned potential OrbMol-v2, 3 runs (3 to 4 atoms): 15 to 21 s each on 4 vCPUs (AMD EPYC, Intel Xeon).", "ωB97X-D3(BJ) relaxations of a cation, with its vibrations, and its single points in four functionals and with spin–orbit coupling, in PySCF, 5 runs (1 to 4 atoms): 4 to 380 s each on 4 vCPUs (AMD EPYC, Intel Xeon).", "ωB97X-D3(BJ) relaxations of an anion, with its vibrations, and its single points in four functionals and with spin–orbit coupling, in PySCF, 5 runs (1 to 4 atoms): 4 to 444 s each on 4 vCPUs (AMD EPYC).", "CCSD(T) in a quadruple-zeta basis, in PySCF, 6 runs (1 atoms): 4 to 8 s each on 4 vCPUs (AMD EPYC)."]}